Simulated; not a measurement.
{"material": "amorphous SiO₂/largely crystalline HfO₂ with an oxide layer of Tb, at 10.9×10¹⁴ cations/cm²", "family": "thinner and thicker dipole layers between amorphous silica and largely crystalline hafnia", "design": {"dopant": "Tb", "codopant": null, "share": 50, "cations": 12}, "added_cations_1e14_per_cm2": {"Tb": 10.88}, "method": "Learned potentials made this structure. NEP89 quenched the two films, and PET-MAD relaxed them, and then, with every mass set to 25 u, melted the middle of the stack at 5000 K, held it at 3200 K for 4.5 ps, cooled it to 1400 K in 9 ps and then to 100 K, and relaxed it. r²SCAN in our DFT code at 500 eV (PAW, Γ point, dipole correction) then relaxed it for up to 12 steps, towards 0.12 eV/Å. Atoms tagged 0 stayed where the potentials put them, and those tagged 2 moved as one body. The undoped stacks' and crystalline oxides' values were calculated beforehand in our DFT code, with the same PAW files. A threshold shift is the vacuum step of a blank, which is the same stack with a layer of HfO₂, less this stack's. The learned potential is poor for open 4f shells, so it melted Y in place of Tb, and only the DFT relaxation tells the two apart. There Tb is trivalent, with its 4f electrons held in the core, so their levels are left out of the gap. The blank's layer has as many cations as this one. What HSE06 adds to the blank is taken from a blank with eight. No cell was tested for whether bonds still join the silica to the hafnia.", "check_against_measurements": "At this dose the method failed its check. With La, Al and Y, mean shifts from the blank were 0.37 V off, where predicting no shift gives 0.29, though the three came out in the measured order. From the stack with no layer, which wasn't the check's zero, they were 0.20 V off. The measured values were interpolated or scaled from other doses, and the other elements and quantities are unchecked at this one. No measured shift was compared for Tb.", "limits": "There is no silicon channel, gate metal or fixed charge, and the layer was put at the interface by hand. The potentials have no explicit long-range electrostatics. PET-MAD's energies favour large dipoles more than r²SCAN's do, so it probably exaggerates differences between layers. The slab's free faces can set its gap. The melt's height is fixed by an assumed volume for each oxide, which the added thickness mostly repeats.", "note": "This is one small glass. Its step scatters from glass to glass by 0.6 to 1.2 V, depending on the layer, so only the mean of many is a prediction. A state's shares are as our DFT code divides it among the atoms, and another division would give other shares.", "caution": "Some of these results are doubtful; see the notes after them.", "zero_of_the_shifts": "The blank only adds HfO₂ to HfO₂, which should shift nothing, yet its vacuum step lies 0.41 ± 0.05 V from that of the stack with no layer, for an unknown cause. So the zero of these shifts is unsure by about that much, and those from the blank were mostly more negative than the measured ones.", "threshold_shift_of_all_cells_V": {"mean": -0.633, "standard_error": 0.089, "cells": 128, "mean_from_the_stack_with_no_layer": -0.223}, "r2SCAN": {"vacuum_step_hafnia_less_silica_eV": -1.143, "slab_gap_eV": 3.753, "highest_filled_state_shares": {"O": 0.95, "Si": 0.03, "Hf": 0.01, "Tb": 0.01}, "lowest_empty_state_shares": {"O": 0.4, "Si": 0.0, "Hf": 0.6, "Tb": 0.0}, "threshold_shift_V": -0.196, "largest_force_left_eV_per_angstrom": 0.081, "dopants": {"Tb": {"effective_coordination_number": 5.28, "oxygen_bond_angstrom": 2.273, "share_of_its_oxygens_on_Si": 0.45, "share_of_its_oxygens_on_Hf": 0.6}}, "Si_O_Si_bridges": 39, "oxygens_on_one_Si": 18, "O_O_bonds": 0}, "structure_from_the_learned_potentials": {"cell_angstrom": [10.5, 10.5, 31.0], "elements": "O O O O O O O O O O Si O O Si O Si O Si Si Si O O Si O Si Si O O O O O O O O O Si Si Si Si O O O O Si Si Si Si O O O O O O Si O Si Si Si O Si Si O O O Si O O O O O O O Hf O O Hf O O O Hf Hf O Hf O Hf Hf Hf Hf O Hf O O Hf O O O Hf Hf Hf O O O O O O O O O O O O Hf Hf O Hf Hf O O O Hf O O Hf O O O O O Hf O O O O O O Hf O O Hf O O O O Hf O O O Tb Tb O O O O O Tb O Tb Tb O Tb Tb O O Tb O Tb O Tb O O Tb Tb O O", "tags": "000000101001100110010111001110000001011111110011010100101011101010111111111211222211112211212122112222211112221211221211111121212122122122112222111111111111111111111111111111", "positions_angstrom": [[5.554, 1.892, 6.443], [6.562, 4.452, 5.935], [10.26, 9.547, 7.88], [0.335, 1.472, 8.999], [4.855, 10.169, 7.808], [3.696, 0.195, 5.467], [9.042, 2.409, 12.181], [0.95, 10.071, 5.554], [1.744, 0.913, 12.384], [6.982, 8.707, 7.908], [5.445, 3.518, 6.737], [5.132, 5.716, 12.807], [4.595, 3.562, 11.19], [2.313, 3.588, 6.371], [0.058, 5.784, 8.146], [3.499, 6.767, 9.563], [0.365, 4.946, 16.195], [0.138, 5.9, 6.532], [1.889, 1.726, 8.603], [10.033, 5.387, 14.818], [4.656, 7.613, 8.713], [1.977, 7.215, 9.133], [5.691, 4.757, 11.676], [8.05, 3.796, 9.871], [2.177, 0.62, 5.927], [10.296, 10.442, 9.209], [7.608, 2.398, 14.496], [6.224, 8.916, 14.188], [10.189, 1.556, 14.508], [8.821, 9.131, 5.85], [3.919, 3.954, 6.279], [5.776, 3.847, 8.327], [0.394, 7.495, 6.182], [2.238, 0.575, 7.535], [6.264, 9.827, 5.667], [9.307, 8.722, 11.06], [7.304, 8.705, 6.295], [3.155, 3.782, 10.422], [0.503, 6.606, 9.513], [8.196, 0.185, 13.479], [9.048, 10.119, 10.172], [6.145, 5.53, 10.305], [3.825, 7.057, 11.057], [1.155, 5.107, 12.251], [7.601, 5.665, 6.377], [6.919, 4.729, 9.131], [0.275, 0.432, 15.576], [10.484, 9.142, 12.225], [7.612, 5.646, 8.0], [3.348, 5.065, 9.441], [9.173, 5.46, 5.931], [1.72, 10.434, 14.996], [2.057, 3.175, 7.918], [10.387, 9.056, 6.338], [1.169, 10.002, 10.139], [5.102, 0.3, 6.323], [7.802, 2.907, 11.251], [5.566, 8.991, 8.673], [0.516, 5.759, 10.901], [1.405, 9.962, 11.773], [8.811, 1.677, 13.641], [7.103, 7.134, 5.84], [2.162, 6.041, 13.102], [1.957, 2.213, 5.504], [1.605, 5.675, 16.984], [1.336, 4.87, 6.021], [5.512, 9.536, 10.209], [0.041, 4.716, 13.387], [2.002, 3.882, 11.542], [9.912, 7.743, 9.893], [2.991, 2.155, 9.821], [8.106, 8.121, 11.89], [2.935, 0.529, 21.15], [0.991, 4.7, 20.866], [8.243, 7.109, 21.928], [1.288, 7.252, 24.001], [8.157, 1.963, 21.854], [9.801, 9.596, 15.652], [8.287, 5.886, 25.477], [10.038, 4.587, 25.106], [4.79, 2.003, 24.004], [4.79, 5.884, 25.473], [7.847, 3.15, 19.852], [8.792, 9.336, 18.54], [3.811, 5.275, 14.358], [6.646, 5.791, 21.349], [6.536, 9.836, 25.103], [6.54, 4.59, 25.104], [2.57, 9.009, 12.41], [6.602, 0.558, 21.379], [6.536, 8.363, 23.711], [9.805, 2.062, 19.757], [1.287, 2.001, 24.005], [1.346, 1.87, 21.811], [1.286, 8.692, 25.526], [8.286, 0.634, 25.48], [4.859, 8.024, 19.453], [8.153, 8.458, 20.213], [10.036, 9.838, 25.104], [3.039, 3.113, 23.719], [10.038, 3.113, 23.718], [8.285, 8.693, 25.523], [4.791, 3.443, 25.53], [4.886, 9.104, 17.821], [8.158, 3.276, 17.937], [1.312, 7.076, 21.848], [4.765, 1.33, 21.801], [4.784, 0.634, 25.476], [10.038, 8.363, 23.714], [3.038, 8.364, 23.714], [3.009, 1.433, 19.405], [8.287, 7.251, 23.998], [2.887, 5.652, 21.388], [6.198, 9.325, 20.488], [4.787, 7.252, 23.999], [3.039, 4.587, 25.106], [8.525, 9.977, 21.43], [1.288, 5.882, 25.474], [6.122, 4.328, 20.05], [4.418, 4.628, 18.637], [5.144, 3.208, 17.561], [2.625, 6.145, 15.836], [10.031, 5.922, 21.403], [9.855, 7.248, 19.893], [8.289, 3.444, 25.53], [6.805, 0.818, 16.662], [10.035, 5.834, 23.518], [3.456, 4.056, 20.376], [8.288, 2.001, 24.005], [3.132, 6.749, 19.766], [1.287, 3.441, 25.533], [3.03, 0.585, 23.519], [8.481, 4.672, 21.092], [3.038, 5.836, 23.519], [10.033, 0.585, 23.52], [10.048, 0.861, 21.376], [4.787, 8.692, 25.527], [6.535, 0.586, 23.519], [3.002, 1.374, 13.989], [4.801, 6.601, 21.796], [1.285, 0.633, 25.478], [6.539, 5.836, 23.516], [6.54, 3.114, 23.716], [3.036, 9.839, 25.104], [6.763, 7.026, 19.795], [7.68, 7.655, 16.092], [3.974, 7.572, 14.374], [1.866, 7.986, 14.259], [4.882, 0.962, 17.653], [6.884, 1.679, 10.818], [6.862, 1.397, 19.558], [0.913, 10.069, 20.724], [2.321, 4.569, 17.98], [4.583, 0.73, 12.868], [7.024, 3.853, 16.046], [8.524, 5.051, 15.13], [9.506, 7.862, 17.02], [4.805, 8.235, 12.456], [5.408, 5.312, 15.537], [8.39, 8.55, 14.037], [1.505, 3.029, 19.496], [3.25, 3.346, 14.188], [3.421, 9.25, 20.389], [5.529, 7.561, 16.086], [4.224, 0.948, 15.57], [1.452, 8.168, 19.791], [10.269, 7.039, 14.754], [8.645, 0.945, 17.773], [1.059, 7.05, 17.717], [6.948, 3.922, 12.22], [4.948, 1.078, 10.771], [6.191, 0.574, 14.532], [0.214, 1.073, 17.051], [5.012, 6.416, 18.06]]}, "structure_after_r2SCAN": {"cell_angstrom": [10.5, 10.5, 31.0], "elements": "O O O O O O O O O O Si O O Si O Si O Si Si Si O O Si O Si Si O O O O O O O O O Si Si Si Si O O O O Si Si Si Si O O O O O O Si O Si Si Si O Si Si O O O Si O O O O O O O Hf O O Hf O O O Hf Hf O Hf O Hf Hf Hf Hf O Hf O O Hf O O O Hf Hf Hf O O O O O O O O O O O O Hf Hf O Hf Hf O O O Hf O O Hf O O O O O Hf O O O O O O Hf O O Hf O O O O Hf O O O Tb Tb O O O O O Tb O Tb Tb O Tb Tb O O Tb O Tb O Tb O O Tb Tb O O", "tags": "000000101001100110010111001110000001011111110011010100101011101010111111111211222211112211212122112222211112221211221211111121212122122122112222111111111111111111111111111111", "positions_angstrom": [[5.554, 1.892, 6.443], [6.562, 4.452, 5.935], [10.26, 9.547, 7.88], [0.335, 1.472, 8.999], [4.855, 10.169, 7.808], [3.696, 0.195, 5.467], [9.048, 2.39, 12.132], [0.95, 10.071, 5.554], [1.65, 0.903, 12.307], [6.982, 8.707, 7.908], [5.445, 3.518, 6.737], [5.148, 5.723, 12.75], [4.582, 3.596, 11.122], [2.313, 3.588, 6.371], [0.058, 5.784, 8.146], [3.48, 6.744, 9.502], [0.173, 4.889, 15.996], [0.138, 5.9, 6.532], [1.889, 1.726, 8.603], [9.91, 5.392, 14.61], [4.656, 7.613, 8.713], [1.973, 7.232, 9.075], [5.691, 4.753, 11.631], [8.054, 3.793, 9.853], [2.177, 0.62, 5.927], [10.296, 10.442, 9.209], [7.621, 2.295, 14.431], [6.204, 8.848, 14.042], [10.199, 1.54, 14.455], [8.821, 9.131, 5.85], [3.919, 3.954, 6.279], [5.776, 3.847, 8.327], [0.394, 7.495, 6.182], [2.238, 0.575, 7.535], [6.264, 9.827, 5.667], [9.298, 8.701, 11.012], [7.304, 8.705, 6.295], [3.156, 3.798, 10.329], [0.501, 6.637, 9.462], [8.25, 0.119, 13.379], [9.052, 10.127, 10.177], [6.167, 5.553, 10.291], [3.765, 6.944, 11.015], [1.118, 5.089, 12.128], [7.601, 5.665, 6.377], [6.919, 4.729, 9.131], [0.32, 0.458, 15.541], [10.496, 9.082, 12.169], [7.612, 5.646, 8.0], [3.344, 5.054, 9.313], [9.173, 5.46, 5.931], [1.671, 10.344, 14.892], [2.057, 3.175, 7.918], [10.387, 9.056, 6.338], [1.179, 9.974, 10.083], [5.102, 0.3, 6.323], [7.802, 2.887, 11.213], [5.566, 8.991, 8.673], [0.468, 5.765, 10.817], [1.389, 9.938, 11.708], [8.837, 1.613, 13.565], [7.103, 7.134, 5.84], [2.119, 6.029, 12.959], [1.957, 2.213, 5.504], [1.47, 5.564, 16.731], [1.336, 4.87, 6.021], [5.529, 9.499, 10.211], [-0.012, 4.693, 13.233], [1.968, 3.877, 11.409], [9.91, 7.769, 9.822], [3.012, 2.15, 9.783], [8.107, 8.051, 11.817], [2.714, 0.375, 20.83], [0.758, 4.498, 20.367], [8.065, 6.919, 21.58], [1.071, 7.048, 23.639], [7.933, 1.794, 21.493], [9.734, 9.719, 15.776], [8.071, 5.682, 25.115], [9.821, 4.383, 24.744], [4.573, 1.799, 23.642], [4.573, 5.68, 25.111], [7.631, 2.96, 19.538], [8.7, 9.311, 18.409], [3.739, 5.242, 14.191], [6.448, 5.611, 20.998], [6.319, 9.632, 24.741], [6.324, 4.386, 24.742], [2.587, 9.023, 12.314], [6.382, 0.393, 21.045], [6.32, 8.159, 23.349], [9.567, 1.852, 19.413], [1.07, 1.797, 23.643], [1.113, 1.684, 21.474], [1.07, 8.488, 25.164], [8.069, 0.43, 25.118], [4.65, 7.819, 19.228], [7.949, 8.311, 19.965], [9.819, 9.634, 24.742], [2.822, 2.909, 23.358], [9.821, 2.909, 23.356], [8.068, 8.489, 25.161], [4.574, 3.239, 25.168], [4.686, 8.934, 17.618], [8.035, 3.146, 17.643], [1.072, 6.843, 21.498], [4.551, 1.174, 21.468], [4.568, 0.43, 25.114], [9.821, 8.159, 23.352], [2.821, 8.16, 23.352], [2.83, 1.214, 19.063], [8.07, 7.047, 23.637], [2.65, 5.38, 21.015], [6.004, 9.151, 20.195], [4.57, 7.048, 23.637], [2.822, 4.383, 24.744], [8.29, 9.802, 21.207], [1.072, 5.678, 25.112], [5.925, 4.157, 19.716], [4.258, 4.44, 18.315], [5.039, 3.049, 17.252], [2.479, 6.066, 15.596], [9.831, 5.698, 21.005], [9.611, 7.038, 19.485], [8.072, 3.24, 25.168], [6.703, 0.488, 16.463], [9.818, 5.63, 23.156], [3.264, 3.822, 20.013], [8.071, 1.797, 23.644], [2.921, 6.534, 19.469], [1.07, 3.237, 25.172], [2.814, 0.381, 23.157], [8.262, 4.476, 20.764], [2.821, 5.632, 23.158], [9.817, 0.381, 23.159], [9.835, 0.668, 21.03], [4.571, 8.488, 25.165], [6.318, 0.382, 23.158], [2.967, 1.339, 13.853], [4.596, 6.418, 21.424], [1.068, 0.429, 25.116], [6.323, 5.631, 23.154], [6.324, 2.91, 23.355], [2.82, 9.635, 24.742], [6.59, 6.869, 19.48], [7.624, 7.565, 15.976], [3.925, 7.539, 14.252], [1.817, 7.968, 14.158], [4.796, 0.786, 17.49], [6.902, 1.655, 10.76], [6.591, 1.243, 19.224], [0.71, 9.908, 20.396], [2.179, 4.389, 17.622], [4.529, 0.724, 12.708], [6.941, 3.859, 15.819], [8.376, 5.096, 14.813], [9.415, 7.772, 16.977], [4.791, 8.229, 12.329], [5.281, 5.27, 15.411], [8.369, 8.489, 13.958], [1.243, 2.726, 18.916], [3.228, 3.302, 14.02], [3.22, 9.064, 20.159], [5.452, 7.524, 15.933], [4.157, 0.839, 15.382], [1.279, 7.989, 19.525], [10.201, 7.038, 14.608], [8.6, 0.808, 17.43], [0.985, 6.937, 17.48], [6.917, 3.875, 12.183], [4.945, 1.072, 10.638], [6.151, 0.504, 14.353], [0.376, 1.243, 16.963], [4.83, 6.26, 17.832]]}, "notes_on_the_results": {"known_limit": "Where our DFT code holds a lanthanide's 4f shell in the core, it uses pslibrary's PAW files with an added f projector. That projector was set by agreement with VASP, so a repeat in VASP isn't wholly independent. "}, "run_times": ["melt and quench of 2 cells with the learned potential PET-MAD, 64 runs (174 atoms): 2,714 to 5,619 s each on 4 vCPUs (AMD EPYC, Intel Xeon).", "r²SCAN relaxation in our DFT code, 128 runs (174 atoms): 144 to 793 s each on 16 vCPUs (AMD EPYC, Intel Xeon).", "HSE06 single point in our DFT code, 4 runs (174 atoms): 538 to 1,112 s each on 16 vCPUs (AMD EPYC, Intel Xeon)."]}